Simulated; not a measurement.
{"formula": "CoPO4", "space_group": "Cmcm", "property": "band gap", "method": {"name": "HSE06, without phonons or spin–orbit coupling", "program": "dft", "known_error": "In our tests on 44 magnetic insulators of 3d metals, HSE06 missed the measured gap, mostly an edge of absorption, by 0.7 eV on average, and was usually too wide."}, "notes": ["Whether the gap is direct is judged in the zone of the magnetic cell, which is twice as large as the crystal's primitive cell and folds its bands.", "Excitations within a partly filled d shell can absorb light far below this gap.", "The remaining notes are on the crystal's structure and ground state.", "r²SCAN+U can choose the wrong magnetic order, or give one to a crystal that really has none."], "values": {"band_gap_eV": 2.74, "gap_type": "direct", "least_direct_gap_eV": 2.74, "sizes_of_the_largest_moments_within_atomic_spheres_μB": {"Co": 3.07, "O": 0.13}}, "measured": ["Measured on CoPO4 (Pnma): ordered moment 3.1 μB (for Co, neutron powder diffraction)."], "structure": {"cell": {"a": 5.252, "b": 7.695, "c": 6.306}, "sites": [["Co", "4a", 0, 0, 0], ["P", "4c", 0, 0.3499, 0.25], ["O", "8f", 0, 0.2383, 0.0495], ["O", "8g", 0.2427, 0.4643, 0.25]], "relaxed_in": "r²SCAN+U (U = 2.3 eV on Co)", "starting_structure": "a calculated one from the Open Quantum Materials Database"}, "ground_state": {"method": "r²SCAN+U", "program": "dft", "energy_above_hull_meV_per_atom": 15, "band_gap_eV": 1.39, "magnetic_order": "antiferromagnetic", "kind_of_order_is_decided_in_this_method": false}, "run_times": {"this_property": ["HSE06 single point with band energies (24 atoms, 36 k-points, bands at 8 k-points, spin-polarised): 46 s on 16 vCPUs (AMD EPYC)."]}}